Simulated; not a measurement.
{"film": "hydrogenated amorphous silicon carbonitride (SiCN:H) with 39% H", "guest": "Sb", "method": "Plane-wave PAW DFT in our DFT code, at Γ, in fixed periodic cells with one added atom of the guest. Many starts were proposed by a learned potential, and r²SCAN found every structure here, with a cutoff of 330 eV, coarse grids and a held total spin. Energies are single points at those structures, with a free spin and the program's search for lower electronic states, in r²SCAN, r²SCAN+rVV10 and PBEsol at 570 eV, and in HSE06 and DD-PBE0 at 510 eV. (The cutoffs are smooth, and the program's warnings quote their upper ends, 10% higher.) Another method may prefer another site, spin or path than r²SCAN's. DD-PBE0 is PBE0 with 1/ε∞ of exact exchange, here 0.3. A full shell with a wide gap was tested for a magnetic state only in r²SCAN. There is no spin–orbit coupling, and no thermal or zero-point term. A cell's highest filled and lowest empty Kohn–Sham levels are given where they lie at the guest, shifted for its images, which can put them outside the gap.", "cells": "The film is modelled by 5 periodic cells, with no surface, which were chosen from 12 for a low energy and a wide gap. Each was built from chosen groups, with no dangling bond, by Wooten, Winer and Weaire's bond switching on our own rough springs, at a chosen 1.9 g/cm³, so its chemistry is assumed, and a deposited film has more defects. The learned potential PET-MAD-S 1.6 then relaxed each, with or without a brief anneal, and kept whichever of 50 or more local disturbances lowered it, and r²SCAN+rVV10 relaxed it to zero stress. This record uses 4 of them.", "check_against_measurements": "We found no measured energy of solution or charge level to check these against. Ten ions' bonds in silica, two silicate glasses and As₂Se₃ were a mean of 3.7% from those in X-ray absorption, and mostly too long, which missed our mark of 3%. The measured ions have compensating charges nearby, which these lack, and six are in a glass of another composition.", "known_errors": "Cells scatter by a median 0.14 eV, and in 10 trials another seed's first search moved the stablest energy by a mean of 0.15 eV (each about 6% of a typical one), and at worst by 0.65 eV. In cells four times as large, 9 energies at charge +1 moved by a mean of 0.02 eV (about 1%), 16 at +2 by 0.10 eV (2%), and 10 at higher charges by 0.25 eV (5%), and at worst by 0.53 eV. About a tenth of charged sites have a potential that is centred away from the guest, and can be further off. VASP's r²SCAN, at the same structures, differed from 21 energies of solution by a mean of 0.04 eV (1.5%). A search twice as hard found a site over 0.1 eV lower for 16 of 81 charges, and ended that much higher for 3. Real films have rarer and deeper sites, and other defects, than a few small cells do, and their density may differ.", "film_alone": {"atoms_in_a_cell": {"Si": 36, "N": 22, "C": 28, "H": 54}, "density_g_per_cm3": 1.89, "r²SCAN_permittivity_at_Γ_as_a_median_of_three_cells": {"static": 4.92, "optical": 3.31}, "gap_at_Γ_eV": {"r²SCAN": 4.04, "r²SCAN+rVV10": 3.95, "PBEsol": 3.52, "HSE06": 4.76, "DD-PBE0": 5.89}}, "definitions": "An energy of solution is that of moving one atom from its own crystal (rhombohedral Sb, relaxed in each semilocal method on a dense mesh), or from the vacuum, to the lowest site found in a cell. Any electrons go to or from the middle of that method's gap. A real contact sets another Fermi level, and each eV higher adds the charge × 1 eV, so a negative energy needn't mean that the metal dissolves. A charge is the whole cell's, and needn't be the guest's oxidation state. Its images are corrected by Kumagai and Oba's scheme. Charges from −1 to +3 were tried. A learned potential relaxed over 100 starts in a cell, in its voids and its bonds, and at each charge r²SCAN relaxed the lowest few and some others. The guest replaces no atom, so a slow reaction with the film could end lower. A charge has values only if r²SCAN leaves no loose electron, hole or spin in the film in at least half of the cells, though the film's own bonds may take up or give a pair of electrons. A level under 0 or over the gap lies in a band. Two of the film's atoms count as bonded up to 0.33 Å over their covalent radii's sum, unless both are Si, Ge, B or P and they share two or more N, O or C neighbours. A bond is listed as broken or made only if their distance also changes by over 0.5 Å, and a metal's contacts with metals, Si or Ge aren't listed.", "stablest_charge_at_mid-gap": {"r²SCAN": "0", "r²SCAN+rVV10": "0", "PBEsol": "0", "HSE06": "0", "DD-PBE0": "0"}, "its_mean_energy_of_solution_eV": {"from_its_crystal": {"r²SCAN": 1.4, "r²SCAN+rVV10": 1.27, "PBEsol": 1.5}, "from_the_free_atom": {"r²SCAN": -1.14, "r²SCAN+rVV10": -1.52, "PBEsol": -1.6, "HSE06": -1.0, "DD-PBE0": -1.02}}, "references'_moments_μB": {"the_free_atom": 3.0}, "mean_charge_levels_over_the_valence_edge_eV": {"r²SCAN": {"+3/+2": -0.79, "+2/+1": -0.11, "+1/0": 1.04, "0/−1": 2.15}, "r²SCAN+rVV10": {"+3/+2": -0.79, "+2/+1": -0.08, "+1/0": 1.03, "0/−1": 2.13}, "PBEsol": {"+3/+2": -0.66, "+2/+1": -0.2, "+1/0": 1.01, "0/−1": 1.85}, "HSE06": {"+3/+2": -0.2, "+2/+1": 0.36, "+1/0": 1.6, "0/−1": 2.72}, "DD-PBE0": {"+3/+2": 0.36, "+2/+1": 0.95, "+1/0": 2.18, "0/−1": 3.35}}, "methods_agree_on": {"the_stablest_charge": true, "the_sign_from_its_crystal": true, "the_sign_from_the_free_atom": true}, "by_charge": {"−1": {"mean_from_its_crystal_eV": {"r²SCAN": 1.53, "r²SCAN+rVV10": 1.42, "PBEsol": 1.59}, "mean_from_the_free_atom_eV": {"r²SCAN": -1.01, "r²SCAN+rVV10": -1.37, "PBEsol": -1.51, "HSE06": -0.66, "DD-PBE0": -0.62}, "r²SCAN_lowest_sites": {"cell 1": {"from_its_crystal_eV": 1.59, "charge_correction_in_that_eV": 0.39, "film's_bonds_changed": {"broken": {"Si–H": 1}}, "neighbours_Å": "H 1.73, Si 2.57", "guest's_Bader_charge_e": -0.21, "cell's_moment_μB": 0, "highest_filled_level": {"over_the_film's_valence_edge_eV": 2.49, "share_on_the_guest": 0.53}, "atoms_within_3.6_Å_of_the_guest_xyz": "H 0.14 0.95 -1.44; Si 1.75 1.63 0.93; H -0.79 -0.58 2.64; H -0.81 2.67 0.91; H -2.37 0.95 1.59; H 1.24 2.54 -1.14; H -3.07 0.14 -0.76; H -0.43 -0.06 -3.23; H -0.81 -2.29 2.22; H -1.29 2.43 -1.96; N 1.80 2.86 -0.36; H 3.40 0.06 0.18; H -1.61 -2.62 -1.63; C -1.00 -1.58 3.03"}, "cell 2": {"from_its_crystal_eV": 2.01, "charge_correction_in_that_eV": 0.36, "film's_bonds_changed": {"broken": {"Si–C": 1}}, "neighbours_Å": "C 2.20, Si 2.49", "guest's_Bader_charge_e": -0.06, "cell's_moment_μB": 0, "highest_filled_level": {"over_the_film's_valence_edge_eV": 2.67, "share_on_the_guest": 0.5}, "atoms_within_3.6_Å_of_the_guest_xyz": "C -0.95 -1.56 1.23; Si 0.21 -2.08 -1.35; H -1.15 -1.16 2.22; H 0.44 1.89 -2.19; Si -2.57 -1.66 0.34; H -2.06 0.37 -2.42; H 1.52 2.75 0.67; H -3.21 -0.32 0.19; H 1.90 0.78 2.62; N 3.09 0.38 -1.29; H 1.37 -0.83 3.06; Si -0.16 -3.26 1.29"}, "cell 3": {"from_its_crystal_eV": 1.75, "charge_correction_in_that_eV": 0.36, "film's_bonds_changed": {"broken": {"Si–C": 1}}, "neighbours_Å": "C 2.20, Si 2.46", "guest's_Bader_charge_e": -0.08, "cell's_moment_μB": 0, "highest_filled_level": {"over_the_film's_valence_edge_eV": 2.47, "share_on_the_guest": 0.52}, "atoms_within_3.6_Å_of_the_guest_xyz": "C 0.92 0.60 1.90; Si -1.99 1.42 -0.22; H 1.85 -1.71 0.27; H 1.07 -0.31 2.48; H -0.50 1.29 -2.35; H 1.90 1.03 1.66; H -0.22 -2.54 1.12; H 0.19 -2.19 -1.89; H -2.42 0.91 -1.53; Si -0.14 1.76 2.84; H -2.37 -2.42 0.00; C 2.62 -2.18 0.89"}, "cell 4": {"from_its_crystal_eV": 0.75, "charge_correction_in_that_eV": 0.36, "film's_bonds_changed": {"broken": {"Si–C": 2}}, "neighbours_Å": "C 2.19, Si 2.58, Si 2.70", "guest's_Bader_charge_e": 0.17, "cell's_moment_μB": 0, "highest_filled_level": {"over_the_film's_valence_edge_eV": 2.12, "share_on_the_guest": 0.11}, "lowest_empty_level": {"over_the_film's_valence_edge_eV": 4.45, "share_on_the_guest": 0.22}, "atoms_within_3.6_Å_of_the_guest_xyz": "C 1.32 -0.43 1.69; Si 2.12 0.68 -1.31; Si -1.30 2.37 -0.04; H 0.76 -0.97 2.46; H 0.21 -2.15 -1.76; H 1.93 -2.50 0.08; C 1.32 1.70 -2.49; Si 2.64 -1.68 1.10; Si 2.13 1.03 2.50; H -2.69 1.30 -1.79; H -1.63 2.81 1.35; N 1.88 2.53 1.63; C -3.00 1.76 -0.83"}}}, "0": {"mean_from_its_crystal_eV": {"r²SCAN": 1.4, "r²SCAN+rVV10": 1.27, "PBEsol": 1.5}, "mean_from_the_free_atom_eV": {"r²SCAN": -1.14, "r²SCAN+rVV10": -1.52, "PBEsol": -1.6, "HSE06": -1.0, "DD-PBE0": -1.02}, "r²SCAN_lowest_sites": {"cell 1": {"from_its_crystal_eV": 1.48, "film's_bonds_changed": {"broken": {"Si–C": 1}}, "neighbours_Å": "C 2.19, Si 2.52", "guest's_Bader_charge_e": 0.29, "cell's_moment_μB": 1.0, "guest's_Hirshfeld_moment_μB": 0.71, "highest_filled_level": {"over_the_film's_valence_edge_eV": 0.35, "share_on_the_guest": 0.53}, "lowest_empty_level": {"over_the_film's_valence_edge_eV": 1.89, "share_on_the_guest": 0.55}, "atoms_within_3.6_Å_of_the_guest_xyz": "C -0.15 1.78 -1.25; Si -1.31 1.56 1.48; H -1.18 2.09 -1.09; H 1.59 -0.49 -2.12; H 1.60 0.60 2.52; H -2.68 -1.37 -0.93; H -2.08 -2.40 0.37; Si 0.01 1.17 -2.99; H -1.74 -0.42 2.69; H 3.16 -0.69 -0.11; N -2.13 0.50 2.55; C 1.59 0.19 -2.97; Si 0.86 3.23 -0.62; C 2.15 2.61 0.76; H -1.17 0.30 -3.30; N -0.17 2.54 2.42; Si 1.51 2.08 2.47"}, "cell 2": {"from_its_crystal_eV": 1.62, "film's_bonds_changed": {"broken": {"Si–C": 1}}, "neighbours_Å": "C 2.17, Si 2.62", "guest's_Bader_charge_e": 0.28, "cell's_moment_μB": 1.0, "guest's_Hirshfeld_moment_μB": 0.71, "highest_filled_level": {"over_the_film's_valence_edge_eV": 0.75, "share_on_the_guest": 0.56}, "lowest_empty_level": {"over_the_film's_valence_edge_eV": 2.26, "share_on_the_guest": 0.56}, "atoms_within_3.6_Å_of_the_guest_xyz": "C -0.76 -0.13 -2.02; Si 0.23 -2.60 -0.25; H -0.81 0.87 -2.46; H -2.51 -1.15 0.60; H 2.05 0.05 2.04; H 2.38 1.61 1.28; Si -2.51 -0.82 -1.81; Si 0.25 -1.40 -2.91; N 1.78 -2.81 0.50; C 2.84 0.70 1.69; N 0.41 -2.08 2.68; C -3.03 -1.69 -0.19"}, "cell 3": {"from_its_crystal_eV": 1.76, "film's_bonds_changed": {"broken": {"Si–C": 1}}, "neighbours_Å": "C 2.16, Si 2.55", "guest's_Bader_charge_e": 0.34, "cell's_moment_μB": 1.0, "guest's_Hirshfeld_moment_μB": 0.71, "highest_filled_level": {"over_the_film's_valence_edge_eV": 0.21, "share_on_the_guest": 0.54}, "lowest_empty_level": {"over_the_film's_valence_edge_eV": 1.76, "share_on_the_guest": 0.54}, "atoms_within_3.6_Å_of_the_guest_xyz": "C 0.82 0.51 1.93; Si -2.14 1.36 -0.23; H 1.76 -1.86 0.22; H 1.82 0.90 1.73; H 0.92 -0.43 2.48; H -0.57 1.04 -2.58; H -0.28 -2.64 1.11; H 0.04 -2.32 -1.89; H -2.51 0.78 -1.53; Si -0.25 1.70 2.87; H 1.88 1.63 -2.29; H -2.44 -2.46 0.03; C 2.52 -2.32 0.86; N -0.54 2.00 -2.90; N -1.83 3.02 -0.63"}, "cell 4": {"from_its_crystal_eV": 0.72, "film's_bonds_changed": {"broken": {"Si–C": 1}}, "neighbours_Å": "C 2.22, Si 2.53", "guest's_Bader_charge_e": 0.32, "cell's_moment_μB": 1.0, "guest's_Hirshfeld_moment_μB": 0.63, "highest_filled_level": {"over_the_film's_valence_edge_eV": 0.95, "share_on_the_guest": 0.44}, "lowest_empty_level": {"over_the_film's_valence_edge_eV": 2.29, "share_on_the_guest": 0.46}, "atoms_within_3.6_Å_of_the_guest_xyz": "C 1.80 1.05 -0.76; Si -0.82 2.11 1.12; H -2.23 1.14 -0.62; H 1.31 -0.91 2.25; H 1.04 -2.66 -0.34; H -0.43 0.65 -2.86; Si 2.93 0.14 0.45; C -2.50 1.57 0.36; H 0.36 -2.36 -1.93; C 2.34 -0.54 2.21; C 1.21 -2.82 -1.41; Si 1.65 2.93 -0.56; Si 2.00 0.83 -2.65; H -2.98 -1.63 -1.04; H -0.97 2.23 2.59"}}}, "+1": {"mean_from_its_crystal_eV": {"r²SCAN": 2.38, "r²SCAN+rVV10": 2.21, "PBEsol": 2.25}, "mean_from_the_free_atom_eV": {"r²SCAN": -0.17, "r²SCAN+rVV10": -0.58, "PBEsol": -0.85, "HSE06": -0.22, "DD-PBE0": -0.26}, "r²SCAN_lowest_sites": {"cell 1": {"from_its_crystal_eV": 2.44, "charge_correction_in_that_eV": 0.29, "film's_bonds_changed": {"broken": {"Si–C": 2}}, "neighbours_Å": "C 2.21, C 2.22, Si 2.54", "guest's_Bader_charge_e": 0.68, "cell's_moment_μB": 0, "lowest_empty_level": {"over_the_film's_valence_edge_eV": 1.5, "share_on_the_guest": 0.09}, "atoms_within_3.6_Å_of_the_guest_xyz": "C -0.81 1.24 -1.64; C 1.51 1.44 0.76; Si -1.78 1.25 1.32; H -1.85 1.20 -1.35; H 1.19 2.41 0.37; H 1.10 -1.21 -2.25; H 0.57 0.05 2.80; H 2.72 -1.38 -0.27; Si 0.87 1.48 2.54; N -0.68 2.27 2.28; Si 3.12 1.07 -0.14; Si -0.55 0.35 -3.25; C 1.06 -0.56 -3.12; H -2.10 -0.77 2.51; Si -0.35 2.98 -1.57; N -2.57 0.11 2.34"}, "cell 2": {"from_its_crystal_eV": 2.91, "charge_correction_in_that_eV": 0.27, "film's_bonds_changed": {"broken": {"Si–H": 1}}, "neighbours_Å": "H 1.69, N 2.19, Si 2.57", "guest's_Bader_charge_e": 0.83, "cell's_moment_μB": 0, "lowest_empty_level": {"over_the_film's_valence_edge_eV": 2.22, "share_on_the_guest": 0.36}, "atoms_within_3.6_Å_of_the_guest_xyz": "H 1.03 -0.03 1.34; N -0.10 2.17 0.29; Si -2.01 -0.31 1.57; H -0.53 2.32 1.21; H 2.79 -0.07 -0.43; H -1.08 0.69 -2.61; H -2.50 0.47 -1.58; N 1.74 2.04 -1.48; C -1.90 1.21 -2.13; Si -1.36 2.62 -1.03; H -1.77 -2.58 0.69; Si 1.64 2.80 0.10; C -2.60 -1.88 0.69; H -2.85 -1.64 -0.35; H 1.67 -0.60 2.84; H -0.56 -1.58 3.03; H 2.44 -0.34 -2.55; H -0.11 1.47 3.28"}, "cell 3": {"from_its_crystal_eV": 2.52, "charge_correction_in_that_eV": 0.24, "film's_bonds_changed": {"broken": {"Si–C": 2, "Si–H": 1}, "made": {"Si–H": 1, "Si–N": 1}}, "neighbours_Å": "C 2.17, C 2.26, Si 2.51", "guest's_Bader_charge_e": 0.73, "cell's_moment_μB": 0, "atoms_within_3.6_Å_of_the_guest_xyz": "C -1.41 -1.09 -1.25; C -1.11 1.94 0.34; Si -1.08 -1.00 2.03; H -0.85 -1.33 -2.16; H 1.77 1.12 1.71; H -1.61 -2.04 -0.75; Si -1.48 2.42 -1.45; C 1.85 2.19 1.48; N -0.12 2.12 -2.49; Si 0.14 3.00 1.39; H -0.53 -2.37 2.26; H 0.88 -2.97 -1.44; H 1.49 -3.08 0.22; Si -2.99 -0.27 -1.71; N -2.79 -1.09 1.87"}, "cell 4": {"from_its_crystal_eV": 1.63, "charge_correction_in_that_eV": 0.28, "film's_bonds_changed": {"broken": {"Si–C": 1}}, "neighbours_Å": "C 2.24, Si 2.56", "guest's_Bader_charge_e": 0.62, "cell's_moment_μB": 0, "atoms_within_3.6_Å_of_the_guest_xyz": "C 1.43 1.02 -1.39; H 1.13 -1.20 1.80; C 1.96 -0.54 1.51; Si -1.10 2.25 0.56; Si 2.73 0.16 -0.37; H -2.31 1.10 -1.28; H 0.79 -2.68 -1.00; C -2.65 1.51 -0.31; H 0.06 -2.32 -2.55; Si 1.34 2.93 -1.24; H -1.40 2.52 1.99"}}}, "+2": {"mean_from_its_crystal_eV": {"r²SCAN": 4.51, "r²SCAN+rVV10": 4.27, "PBEsol": 4.21}, "mean_from_the_free_atom_eV": {"r²SCAN": 1.97, "r²SCAN+rVV10": 1.48, "PBEsol": 1.11, "HSE06": 1.8, "DD-PBE0": 1.74}, "r²SCAN_lowest_sites": {"cell 1": {"from_its_crystal_eV": 4.6, "charge_correction_in_that_eV": 0.93, "film's_bonds_changed": {"broken": {"Si–C": 1}, "made": {"Si–N": 1}}, "neighbours_Å": "C 2.17, N 2.19", "guest's_Bader_charge_e": 1.01, "cell's_moment_μB": 1.0, "guest's_Hirshfeld_moment_μB": 0.66, "highest_filled_level": {"over_the_film's_valence_edge_eV": -0.85, "share_on_the_guest": 0.51}, "lowest_empty_level": {"over_the_film's_valence_edge_eV": 0.64, "share_on_the_guest": 0.56}, "atoms_within_3.6_Å_of_the_guest_xyz": "C -1.01 -1.68 0.94; N 1.58 -1.44 0.49; H 2.27 1.35 -0.58; H -1.95 -1.41 1.42; Si 0.53 -2.09 1.87; H -0.95 1.61 -2.18; Si -1.35 -2.89 -0.45; N -1.76 -1.98 -1.87; H 1.21 1.84 2.40; C -1.72 0.99 -2.62; C 2.46 2.25 -0.01; H -2.59 0.98 -1.95; H 1.25 -0.13 3.17; H 1.67 2.97 -0.24; N 2.32 0.51 -2.46; Si -1.29 -0.78 -3.07; Si 1.74 -2.86 -0.73; Si 3.24 -0.93 1.01"}, "cell 2": {"from_its_crystal_eV": 4.89, "charge_correction_in_that_eV": 1.1, "film's_bonds_changed": {"broken": {"Si–C": 1}, "made": {"Si–N": 1}}, "neighbours_Å": "C 2.29, N 2.40", "guest's_Bader_charge_e": 0.97, "cell's_moment_μB": 1.0, "guest's_Hirshfeld_moment_μB": 0.61, "lowest_empty_level": {"over_the_film's_valence_edge_eV": 0.74, "share_on_the_guest": 0.44}, "atoms_within_3.6_Å_of_the_guest_xyz": "C -1.85 1.24 0.52; H 0.60 2.01 0.99; N -0.35 -1.05 -2.13; H -0.55 -1.71 1.77; H 0.94 2.04 -1.57; Si -0.79 2.28 1.57; H 2.07 -0.58 2.14; N -2.67 -1.47 -0.35; Si -1.52 -2.29 -1.37; Si -0.59 0.61 -3.03; H 2.14 -2.19 -0.77; C 0.93 1.66 -2.59; C -1.40 -1.67 2.48; N 2.39 -1.72 -1.63; N 1.56 -0.31 2.98; Si -2.71 1.78 -1.04; H 3.41 0.57 0.68; N -2.12 1.20 -2.57; N -0.84 -3.46 -0.25; N -0.76 1.55 3.14"}, "cell 3": {"from_its_crystal_eV": 4.35, "charge_correction_in_that_eV": 0.94, "film's_bonds_changed": {"broken": {"Si–C": 1}, "made": {"Si–N": 1}}, "neighbours_Å": "C 2.16, N 2.35", "guest's_Bader_charge_e": 0.99, "cell's_moment_μB": 1.0, "guest's_Hirshfeld_moment_μB": 0.72, "highest_filled_level": {"over_the_film's_valence_edge_eV": -1.22, "share_on_the_guest": 0.48}, "lowest_empty_level": {"over_the_film's_valence_edge_eV": 0.35, "share_on_the_guest": 0.54}, "atoms_within_3.6_Å_of_the_guest_xyz": "C -1.72 -0.14 -1.30; N -1.12 -1.83 0.94; H 1.05 1.49 1.80; H 1.12 1.77 -1.52; H 1.44 -1.43 1.70; H -2.38 0.68 -1.01; H -0.39 -2.53 0.82; Si -2.28 -1.67 -0.46; H 0.31 -1.55 -2.50; H 0.06 -1.12 2.81; H -2.10 2.76 -0.44; Si -1.57 -0.22 -3.17"}, "cell 4": {"from_its_crystal_eV": 4.19, "charge_correction_in_that_eV": 1.02, "film's_bonds_changed": {"broken": {"Si–C": 2}, "made": {"Si–N": 1}}, "neighbours_Å": "C 2.17, C 2.37", "guest's_Bader_charge_e": 0.83, "cell's_moment_μB": 1.0, "guest's_Hirshfeld_moment_μB": 0.48, "lowest_empty_level": {"over_the_film's_valence_edge_eV": -0.61, "share_on_the_guest": 0.38}, "atoms_within_3.6_Å_of_the_guest_xyz": "C 0.85 1.38 -1.45; C -1.17 -1.35 -1.56; H -1.89 1.71 -0.85; H -1.43 -0.54 -2.25; Si 0.55 -2.00 -1.79; Si 2.25 0.59 -2.43; N 3.25 -0.10 0.98; H 2.95 0.61 1.63; C -1.97 2.11 -1.87; Si 1.64 2.95 -0.69; Si -0.36 2.05 -2.77; H -3.57 -0.19 0.43"}}}, "+3": {"mean_from_its_crystal_eV": {"r²SCAN": 7.32, "r²SCAN+rVV10": 7.04, "PBEsol": 6.63}, "mean_from_the_free_atom_eV": {"r²SCAN": 4.78, "r²SCAN+rVV10": 4.25, "PBEsol": 3.53, "HSE06": 4.38, "DD-PBE0": 4.33}, "r²SCAN_lowest_sites": {"cell 1": {"from_its_crystal_eV": 7.11, "charge_correction_in_that_eV": 2.41, "film's_bonds_changed": {"broken": {"Si–C": 1}, "made": {"Si–N": 1}}, "neighbours_Å": "C 2.16, N 2.18, N 2.27", "guest's_Bader_charge_e": 1.49, "cell's_moment_μB": 0, "lowest_empty_level": {"over_the_film's_valence_edge_eV": 0.11, "share_on_the_guest": 0.48}, "atoms_within_3.6_Å_of_the_guest_xyz": "C -0.88 -1.59 1.16; N 1.67 -1.31 0.50; N -1.17 -1.26 -1.48; H -2.08 -0.85 -1.23; H 2.26 1.46 -0.55; H -1.80 -1.38 1.69; Si 0.72 -1.98 1.96; Si -1.15 -2.73 -0.31; H -0.73 1.85 -2.27; H 1.33 1.89 2.34; Si -1.03 -0.51 -3.17; Si 1.89 -2.74 -0.72; C -1.47 1.27 -2.81; C 2.57 2.34 -0.01; N 2.45 0.63 -2.46; H 1.46 -0.01 3.22; H -2.41 1.30 -2.24"}, "cell 2": {"from_its_crystal_eV": 7.35, "charge_correction_in_that_eV": 2.6, "film's_bonds_changed": {"broken": {"Si–C": 1}, "made": {"Si–N": 1}}, "neighbours_Å": "C 2.12, N 2.33, N 2.50", "guest's_Bader_charge_e": 1.45, "cell's_moment_μB": 0, "lowest_empty_level": {"over_the_film's_valence_edge_eV": -0.23, "share_on_the_guest": 0.4}, "atoms_within_3.6_Å_of_the_guest_xyz": "C -1.38 1.56 0.41; N -1.95 -1.18 -0.48; H 0.07 -1.63 1.69; H 1.13 2.10 0.73; N 0.18 -0.91 -2.32; H 1.56 1.64 -1.41; C -0.82 -1.44 2.31; Si -0.94 -2.16 -1.61; Si -0.19 2.51 1.40; Si -2.34 -1.52 1.25; H 2.54 -0.34 1.97; Si -2.20 2.05 -1.21; Si -0.04 0.77 -3.16; N -0.25 -3.26 -0.44; C 1.47 1.69 -2.50; H 2.68 -1.86 -0.87; N -1.56 1.39 -2.69; N -0.19 1.78 2.97; N 2.07 -0.09 2.84; Si -3.15 1.24 1.08; Si -0.49 0.05 3.53"}, "cell 3": {"from_its_crystal_eV": 7.2, "charge_correction_in_that_eV": 2.44, "film's_bonds_changed": {"broken": {"Si–C": 1}, "made": {"Si–N": 1}}, "neighbours_Å": "N 2.18, C 2.19, N 2.23", "guest's_Bader_charge_e": 1.45, "cell's_moment_μB": 0, "lowest_empty_level": {"over_the_film's_valence_edge_eV": -0.17, "share_on_the_guest": 0.46}, "atoms_within_3.6_Å_of_the_guest_xyz": "N -1.36 -1.61 -0.59; C 0.74 -0.62 -1.96; N 0.90 -2.01 0.36; Si 0.18 -2.26 -1.34; H 1.82 -0.44 -1.86; H -1.95 -1.22 -1.33; H -2.55 0.85 0.08; H 1.91 -1.92 0.33; H 0.07 2.49 -1.28; H 3.04 1.00 0.97; Si 0.38 -2.73 2.01; H -1.00 2.82 1.72; H 2.18 -1.65 2.13; C -3.03 1.59 -0.56; H 0.99 1.12 3.21; H -2.65 0.45 2.35"}, "cell 4": {"from_its_crystal_eV": 7.61, "charge_correction_in_that_eV": 2.64, "film's_bonds_changed": "none", "neighbours_Å": "N 2.14, N 2.25, N 2.32", "guest's_Bader_charge_e": 1.66, "cell's_moment_μB": 0, "lowest_empty_level": {"over_the_film's_valence_edge_eV": -0.63, "share_on_the_guest": 0.46}, "atoms_within_3.6_Å_of_the_guest_xyz": "N -1.97 -0.82 -0.21; N -1.58 1.55 0.43; N -0.22 1.50 -1.76; H 0.45 1.55 2.03; N 0.43 -0.84 2.58; H 0.62 2.09 -1.75; H -1.32 2.19 1.18; Si -2.67 0.25 1.03; H 2.08 -1.88 0.70; H 1.43 -0.74 2.45; N -0.61 -2.82 0.80; Si -1.71 2.36 -1.15; Si -0.27 0.69 3.04; Si -2.77 -0.29 -1.77; Si -0.32 0.55 -3.28; H -1.06 -1.79 -2.64; Si -2.17 -2.64 0.08; C -1.48 -0.84 -2.97; C -2.09 0.29 2.72; H -0.03 -3.52 0.33; Si -0.12 -2.56 2.46"}}}}, "doubts": ["Some of these results are doubtful; see the notes after them."], "notes_on_the_results": {"doubts": ["At charge 0 in cell 4, the film ends 0.07 eV lower in r²SCAN once the guest is taken out again, and that gain isn't counted.", "At charge +1 in cell 4, the film ends 0.07 eV lower in r²SCAN once the guest is taken out again, and that gain isn't counted.", "At charge +3 in cell 4, the film ends 0.07 eV lower in r²SCAN once the guest is taken out again, and that gain isn't counted."]}, "run_times": ["the guest's starting places, by geometry alone, 4 runs: 19 to 24 s each on 4 vCPUs (Intel Xeon).", "relaxations with a learned potential, and not DFT, 40 runs (141 atoms): 5 to 34 s each on one shared H100.", "relaxations at each charge, in r²SCAN at the searches' cutoff, in our DFT code, 4 runs (141 atoms): 2,836 to 3,932 s each on 8 vCPUs (AMD EPYC, Intel Xeon).", "single points in r²SCAN, then r²SCAN+rVV10, then PBEsol, with the search for lower states, in our DFT code, 24 runs (140 to 141 atoms): 51 to 370 s each on 8 vCPUs (AMD EPYC, Intel Xeon).", "single points in HSE06, then DD-PBE0, with the search for lower states, in our DFT code, 14 runs (140 to 141 atoms): 12 to 34 s each on one H200.", "relaxations at each charge, in r²SCAN at the searches' cutoff, in our DFT code, 2 runs (141 atoms): 273 to 345 s each on 4 vCPUs (AMD EPYC).", "single points in HSE06, then DD-PBE0, with the search for lower states, in our DFT code, 5 runs (141 atoms): 83 to 1,014 s each on 16 vCPUs (AMD EPYC, Intel Xeon).", "relaxations of the film with the guest taken out, in r²SCAN at the searches' cutoff, in our DFT code, 4 runs (140 atoms): 268 to 491 s each on 4 vCPUs (AMD EPYC, Intel Xeon).", "single points in r²SCAN, with the search for lower states, in our DFT code, 4 runs (140 atoms): 68 to 259 s each on 8 vCPUs (AMD EPYC, Intel Xeon).", "single points in HSE06, then DD-PBE0, with the search for lower states, in our DFT code, 5 runs (141 atoms): 27 to 29 s each on one H100.", "the free atom in r²SCAN, in our DFT code (1 atoms): 38 s on 8 vCPUs (AMD EPYC).", "the free atom in r²SCAN+rVV10, in our DFT code (1 atoms): 64 s on 8 vCPUs (AMD EPYC).", "the free atom in PBEsol, in our DFT code (1 atoms): 25 s on 8 vCPUs (AMD EPYC).", "the free atom in HSE06, in our DFT code (1 atoms): 30 s on 8 vCPUs (AMD EPYC).", "the free atom in DD-PBE0, in our DFT code (1 atoms): 45 s on 8 vCPUs (AMD EPYC).", "the guest's own crystal, relaxed in r²SCAN, in our DFT code (2 atoms): 23 s on 8 vCPUs (AMD EPYC).", "the guest's own crystal, relaxed in r²SCAN+rVV10, in our DFT code (2 atoms): 21 s on 8 vCPUs (AMD EPYC).", "the guest's own crystal, relaxed in PBEsol, in our DFT code (2 atoms): 15 s on 8 vCPUs (AMD EPYC)."]}